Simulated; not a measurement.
{"formula": "Y2RhSb", "space_group": "P2_1/m", "property": "electric field gradients and quadrupole couplings", "method": {"name": "r²SCAN", "program": "dft", "known_error": "In our tests on 74 crystals, 83 quadrupole couplings of various elements lay typically 10% from the measured ones, and within 25% four times in five, though small ones can be far off."}, "notes": ["The gradients are for atoms at rest. Vzz is the tensor's principal value of largest size. A coupling is the size of eQVzz/h, for the isotope's tabulated quadrupole moment Q (Stone, IAEA, INDC(NDS)-0833, 2021). A site's number counts its element's sites in the structure's order.", "Spin–orbit coupling is left out, which can move the gradients at and beside Sb. In our tests it moved some heavy elements' by next to nothing, and Bi's in Bi₂Se₃ by over half."], "caution": "Some of these results are doubtful; see the notes after them.", "structure": {"cell": {"a": 6.084, "b": 4.277, "c": 8.128, "beta": 111.74}, "sites": [["Y", "2e", 0.17, 0.25, 0.4015], ["Y", "2e", 0.7472, 0.25, 0.9516], ["Rh", "2e", 0.1286, 0.25, 0.789], ["Sb", "2e", 0.6133, 0.25, 0.2918]], "relaxed_in": "r²SCAN", "starting_structure": "a calculated one from the Alexandria database"}, "values": {"sites": {"Y1": {"Vzz_1e21_V_per_m2": 2.86, "asymmetry": 0.43}, "Y2": {"Vzz_1e21_V_per_m2": -2.85, "asymmetry": 0.02}, "Rh": {"Vzz_1e21_V_per_m2": 14.0, "asymmetry": 0.3}, "Sb": {"Vzz_1e21_V_per_m2": -3.24, "asymmetry": 0.04, "Vzz_axis": "towards a neighbouring Y", "isotope": "121Sb", "quadrupole_coupling_size_MHz": 42.5, "highest_NQR_line_MHz": 12.7}}}, "ground_state": {"method": "r²SCAN", "program": "dft", "energy_above_hull_meV_per_atom": 64, "magnetic_order": "none"}, "notes_on_the_results": {"notes": ["By Löwdin's projections, Sb's p orbital along the axis of Vzz holds 1.34 electrons, and the two across it 1.30 each on average. These counts move charge from anions to cations, so they compare only between sites with like neighbours, and to about 0.03 electron. In our tests an imbalance of under 0.2 electron followed the gradient poorly.", "At Y1, Y2 and Rh, a coarser mesh of k-points may change the gradient by up to a quarter, or by 0.04 × 10²¹ V/m² where it is small."]}, "run_times": {"this_property": ["r²SCAN single point with electric field gradients, 2 runs (8 atoms): 20 s (972 k-points) and 29 s (2,112 k-points) on 16 vCPUs (AMD EPYC).", "r²SCAN single point (8 atoms, 480 k-points): 14 s on 16 vCPUs (AMD EPYC).", "Together these used 17 vCPU-minutes."]}}